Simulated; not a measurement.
{"formula": "AgBiVO5", "space_group": "P-1", "property": "orbital make-up of the electronic states", "method": {"name": "r²SCAN, with Löwdin's projections of the states", "program": "our DFT code", "known_error": "In our tests on 61 crystals, our DFT code and VASP agreed within 0.05 eV on a centre and 1 point on a share nine times in ten, but another choice of orbitals often changes a share by 10 to 60% of itself, and typically moves a centre by 0.1 eV, or by 0.3 for an early metal's d and 0.7 for a metal's p."}, "notes": ["Our DFT code projects the states on free atoms' orbitals, made orthogonal by Löwdin's method, and our own script averages over energy, so counts and shares are approximate.", "A shell's centre is the mean energy of the middle 80% of its filled states, over all its element's atoms, and its marks are the means around their 10% and 90% points. Its count includes its share of the bonds, so a formally empty shell has one too.", "What a shell has below the lowest energy that is counted, as in the 2s bands of N, O and F, is left out, so its count can be short.", "Energies are from the valence-band top, and states are counted down to −12 eV, or −17 for Bi 6s. A shell may have gaps between its marks, so its centre is a mean and needn't be a level. Weight in a distant band can pull a mark far out, and the centre too.", "The shares of the highest filled and the lowest empty state are means over any states that are degenerate with them. Those within 0.3 eV can differ, since a flatter band nearby can outweigh that state.", "The rest of the states lies in shells that aren't named, such as most elements' outer s, or in no orbital, as between the atoms. Most metals' empty p shells aren't projected on, so their neighbours' counts and shares take in part of that weight.", "These states are calculated without spin–orbit coupling, which would split Bi 6p.", "The remaining notes are on the crystal's structure and ground state.", "r²SCAN can choose the wrong magnetic order, or give one to a crystal that really has none."], "caution": "The crystal's structure or ground state is in some doubt; see the notes after the results.", "values": {"filled_shells": {"Ag 4d": {"electrons_per_atom": 9.4, "centre_eV": -2.91, "lower_mark_eV": -5.0, "upper_mark_eV": -0.9}, "Bi 6s": {"electrons_per_atom": 1.7, "centre_eV": -8.33, "lower_mark_eV": -10.1, "upper_mark_eV": -1.6}, "Bi 6p": {"electrons_per_atom": 1.3, "centre_eV": -3.8, "lower_mark_eV": -5.5, "upper_mark_eV": -1.2}, "V 3d": {"electrons_per_atom": 3.0, "centre_eV": -3.69, "lower_mark_eV": -5.1, "upper_mark_eV": -1.8}, "O 2p": {"electrons_per_atom": 4.9, "centre_eV": -2.91, "lower_mark_eV": -5.1, "upper_mark_eV": -1.0}}, "shares_within_0.3_eV_of_the_valence_band_top_percent": {"O 2p": 54, "Ag 4d": 34, "V 3d": 4, "Bi 6p": 2, "Bi 6s": 1, "the rest": 4}, "shares_within_0.3_eV_of_the_conduction_band_bottom_percent": {"O 2p": 44, "Ag 4d": 42, "V 3d": 7, "Bi 6p": 2, "Bi 6s": 1, "the rest": 5}, "shares_of_the_highest_filled_state_percent": {"O 2p": 56, "Ag 4d": 33, "V 3d": 3, "Bi 6p": 2, "Bi 6s": 2, "the rest": 4}, "shares_of_the_lowest_empty_state_percent": {"Ag 4d": 43, "O 2p": 42, "V 3d": 9, "Bi 6p": 1, "the rest": 5}}, "structure": {"cell": {"a": 5.496, "b": 6.958, "c": 7.067, "alpha": 103.74, "beta": 113.06, "gamma": 98.73}, "sites": [["Ag", "2i", 0.188, 0.1431, 0.2754], ["Bi", "2i", 0.4087, 0.7455, 0.9878], ["V", "2i", 0.1529, 0.674, 0.3701], ["O", "2i", 0.0741, 0.4194, 0.2075], ["O", "2i", 0.1386, 0.2872, 0.6375], ["O", "2i", 0.2393, 0.9847, 0.9055], ["O", "2i", 0.2858, 0.8436, 0.2625], ["O", "2i", 0.3917, 0.7112, 0.6324]], "relaxed_in": "r²SCAN", "starting_structure": "a calculated one from the Open Quantum Materials Database"}, "ground_state": {"method": "r²SCAN", "program": "our DFT code", "energy_above_hull_meV_per_atom": 56, "magnetic_order": "antiferromagnetic"}, "notes_on_the_results": {"notes": ["The remaining notes are on the crystal's structure and ground state.", "The ground state's band edges weren't searched for again with spin–orbit coupling, so its gap with that may be too wide.", "Without a U, the gap in r²SCAN of a compound with moments on an open d shell can be several times too narrow."]}, "run_times": {"this_property": ["Our DFT code, r²SCAN single point with density of states (32 atoms, 90 k-points, 450-point k-mesh for the density of states, spin-polarised): 6.3 min on 16 vCPUs (AMD EPYC)."]}}